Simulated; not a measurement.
{"formula": "CaSi2O5", "space_group": "C2/c", "property": "band gap", "method": {"name": "HSE06, without phonons or spin–orbit coupling, but for the values that name the coupling", "program": "dft"}, "notes": ["HSE06's band edges were sought on its k-mesh, at points where the ground state's bands lie at or near their edges, and where its own levels pointed to a narrower gap. So a place that symmetry doesn't fix is usually taken from those bands, and is only rough.", "Coordinates of k are in the reciprocal axes of the conventional cell."], "values": {"band_gap_eV": 6.96, "gap_type": "indirect", "valence_top_at": "near k = (0.43, 0, −0.19)", "conduction_bottom_at": "Γ", "least_direct_gap_eV": 7.19, "least_direct_gap_at": "Γ", "band_gap_with_spin_orbit_eV": 6.96}, "structure": {"cell": {"a": 6.355, "b": 8.393, "c": 6.561, "beta": 113.35}, "sites": [["Ca", "4e", 0, 0.3286, 0.25], ["Si", "4a", 0, 0, 0], ["Si", "4e", 0, 0.6858, 0.25], ["O", "4e", 0, 0.0593, 0.25], ["O", "8f", 0.0958, 0.2003, 0.6037], ["O", "8f", 0.1977, 0.4332, 0.9129]], "relaxed_in": "r²SCAN", "starting_structure": "a guess, made by putting other elements into another crystal's structure, and relaxing or resizing it with learned potentials"}, "ground_state": {"method": "r²SCAN", "program": "dft", "energy_above_hull_meV_per_atom": 61, "band_gap_eV": 5.84, "magnetic_order": "none"}, "notes_on_the_results": {"notes": ["Spin–orbit coupling doesn't change the gap in r²SCAN on this structure, and so is taken not to change HSE06's.", "The remaining notes are on the crystal's structure and ground state.", "The crystal's relaxation began in space group P-1 with 16 atoms in the primitive cell, and ended within 0.03 Å of the higher symmetry of space group C2/c."], "on_the_method": {"known_error": "In our tests on 19 crystals other than halides to which it gave over 6 eV, HSE06 missed the measured gap, mostly an edge of absorption, by 0.65 eV on average, and was usually too narrow."}}, "run_times": {"this_property": ["HSE06 single point with band energies (16 atoms, 45 k-points, bands at 7 k-points): 20 s on 16 vCPUs (AMD EPYC).", "r²SCAN+SOC single point with band energies (16 atoms, 72 k-points, with a search for the band edges over many further k-points): 14 s on 16 vCPUs (AMD EPYC).", "Together these used 9.1 vCPU-minutes.", "Of these, the runs added for a study of the band edges with spin–orbit coupling (methods run: r²SCAN+SOC) used 3.7 vCPU-minutes.", "A calculation may also rest on runs that weren't added for it."]}}